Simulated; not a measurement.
{"material": "amorphous SiO₂/largely crystalline HfO₂ with an oxide layer of 50% Ge and 50% Rb, at 3.6×10¹⁴ cations/cm²", "family": "thinner and thicker dipole layers between amorphous silica and largely crystalline hafnia", "design": {"dopant": "Rb", "codopant": "Ge", "share": 50, "cations": 4}, "added_cations_1e14_per_cm2": {"Ge": 1.81, "Rb": 1.81}, "method": "Learned potentials made this structure. NEP89 quenched the two films, and PET-MAD relaxed them, and then, with every mass set to 25 u, melted the middle of the stack at 5000 K, held it at 3200 K for 4.5 ps, cooled it to 1400 K in 9 ps and then to 100 K, and relaxed it. r²SCAN at 500 eV (PAW, Γ point, dipole correction) then relaxed it for up to 12 steps, towards 0.12 eV/Å. Atoms tagged 0 stayed where the potentials put them, and those tagged 2 moved as one body. The undoped stacks' and crystalline oxides' values were calculated beforehand in the DFT code, with the same PAW files. A threshold shift is the vacuum step of a blank, which is the same stack with a layer of HfO₂, less this stack's. The blank's layer has as many cations as this one. What HSE06 adds to the blank is taken from a blank with eight. No cell was tested for whether bonds still join the silica to the hafnia.", "check_against_measurements": "At this dose the method failed its check. With La, Al and Y, mean shifts from the blank were 0.165 V off, where predicting no shift gives 0.166, though the three came out in the measured order. From the stack with no layer, which wasn't the check's zero, they were 0.05 V off. The measured values were interpolated or scaled from other doses, and the other elements and quantities are unchecked at this one. No measured shift was compared for Ge. No measured shift was compared for Rb.", "limits": "There is no silicon channel, gate metal or fixed charge, and the layer was put at the interface by hand. The potentials have no explicit long-range electrostatics. PET-MAD's energies favour large dipoles more than r²SCAN's do, so it probably exaggerates differences between layers. The slab's free faces can set its gap. The melt's height is fixed by an assumed volume for each oxide, which the added thickness mostly repeats.", "note": "This is one small glass. Its step scatters from glass to glass by 0.6 to 1.2 V, depending on the layer, so only the mean of many is a prediction. A state's shares are as the DFT code divides it among the atoms, and another division would give other shares.", "zero_of_the_shifts": "The blank only adds HfO₂ to HfO₂, which should shift nothing, yet its vacuum step lies 0.21 ± 0.05 V from that of the stack with no layer, for an unknown cause. So the zero of these shifts is unsure by about that much, and those from the blank were mostly more negative than the measured ones.", "threshold_shift_of_all_cells_V": {"mean": -0.811, "standard_error": 0.086, "cells": 125, "mean_from_the_stack_with_no_layer": -0.596}, "r2SCAN": {"vacuum_step_hafnia_less_silica_eV": -0.792, "slab_gap_eV": 4.042, "highest_filled_state_shares": {"O": 0.95, "Si": 0.0, "Hf": 0.03, "Ge": 0.01, "Rb": 0.0}, "lowest_empty_state_shares": {"O": 0.39, "Si": 0.0, "Hf": 0.6, "Ge": 0.0, "Rb": 0.0}, "threshold_shift_V": -0.268, "largest_force_left_eV_per_angstrom": 0.117, "dopants": {"Ge": {"effective_coordination_number": 3.91, "oxygen_bond_angstrom": 1.773, "share_of_its_oxygens_on_Si": 0.25, "share_of_its_oxygens_on_Hf": 0.75}, "Rb": {"effective_coordination_number": 4.95, "oxygen_bond_angstrom": 2.908, "share_of_its_oxygens_on_Si": 0.6, "share_of_its_oxygens_on_Hf": 0.6}}, "Si_O_Si_bridges": 46, "oxygens_on_one_Si": 4, "O_O_bonds": 0}, "structure_from_the_learned_potentials": {"cell_angstrom": [10.5, 10.5, 28.0], "elements": "O O Si O O O O Si Si O O Si O O O Si O O Si Si Si O O Si O O O Si O O Si Si O O O O O Si Si O O O Si Si O O Si O O Si O O O O O O O O O Si O Si Si O O O O Si Si O O Si Hf O O O Hf Hf O O O Hf O Hf O Hf Hf O O Hf Hf O O O O Hf O O O O Hf Hf O Hf Hf O O O O O O O O O Hf Hf Hf Hf O O O O O Hf O O Hf O O O O Hf O O O Hf Hf O O O Hf O O O O Ge O Ge O O Rb O Rb", "tags": "100010111010110001101101111100110011101101010001000101011110010100001000112212121111212222222122211212122112112211121222122111111112122211221221111111111", "positions_angstrom": [[9.794, 3.193, 9.938], [0.514, 7.755, 8.086], [7.578, 5.099, 6.125], [5.448, 2.96, 7.479], [0.039, 1.274, 11.366], [6.96, 9.418, 5.907], [7.728, 8.548, 12.042], [8.658, 3.574, 11.032], [2.526, 0.604, 9.423], [1.35, 4.02, 5.54], [10.303, 9.193, 11.047], [0.034, 3.964, 6.525], [1.319, 1.65, 9.184], [1.388, 9.66, 13.141], [3.249, 5.728, 5.77], [6.077, 6.374, 8.378], [7.47, 6.648, 5.551], [10.051, 6.369, 10.025], [10.341, 1.68, 9.8], [3.808, 7.034, 6.535], [5.885, 3.324, 10.676], [7.351, 3.66, 10.111], [5.039, 7.69, 5.706], [9.689, 1.492, 12.755], [1.221, 5.443, 11.76], [8.043, 0.122, 10.581], [5.9, 1.684, 10.644], [5.33, 5.981, 11.399], [6.71, 7.757, 7.811], [0.316, 5.029, 7.716], [6.549, 0.323, 9.937], [1.384, 9.371, 11.59], [4.504, 6.445, 7.909], [2.979, 3.756, 7.612], [8.527, 2.517, 12.275], [2.385, 0.023, 10.934], [8.991, 4.91, 11.819], [4.164, 3.02, 8.436], [10.164, 5.977, 11.623], [9.062, 10.49, 13.017], [4.05, 3.232, 5.288], [2.056, 6.075, 9.352], [5.555, 2.891, 5.872], [8.841, 9.635, 11.623], [9.461, 0.794, 8.719], [3.743, 1.508, 8.844], [9.966, 0.881, 7.189], [5.728, 9.579, 10.674], [0.534, 10.145, 6.876], [2.902, 4.169, 6.02], [2.411, 9.718, 8.616], [6.074, 6.269, 9.987], [6.595, 4.036, 5.36], [5.746, 4.451, 11.903], [0.008, 2.388, 6.912], [5.54, 9.816, 13.343], [5.545, 7.327, 12.308], [3.726, 5.876, 11.394], [2.093, 7.927, 11.275], [0.559, 6.25, 8.727], [9.084, 4.483, 5.959], [6.123, 8.862, 12.13], [1.488, 8.949, 7.53], [4.62, 3.784, 9.772], [8.576, 0.774, 6.379], [6.12, 1.372, 5.697], [6.996, 5.216, 7.66], [7.029, 0.372, 6.633], [2.291, 6.359, 10.922], [2.605, 8.134, 6.644], [6.599, 0.377, 8.258], [6.583, 7.89, 6.187], [0.325, 10.152, 14.806], [10.381, 10.361, 16.811], [6.483, 5.555, 22.704], [1.564, 0.307, 20.898], [4.076, 3.646, 18.386], [2.675, 9.054, 21.18], [0.375, 5.176, 18.402], [9.341, 3.806, 20.7], [7.722, 0.352, 17.366], [1.721, 5.679, 17.019], [4.981, 10.118, 16.598], [9.614, 3.622, 18.646], [4.041, 2.057, 22.668], [1.471, 9.068, 17.422], [0.088, 0.304, 22.285], [4.094, 0.308, 20.704], [9.289, 2.057, 22.66], [2.678, 2.057, 21.189], [7.925, 5.554, 21.176], [9.288, 5.56, 22.656], [6.484, 9.05, 22.705], [3.043, 1.95, 19.017], [1.232, 2.055, 22.712], [5.34, 0.302, 22.289], [4.091, 3.804, 20.705], [0.12, 1.987, 18.533], [10.075, 8.356, 14.996], [6.81, 3.803, 20.897], [4.239, 7.412, 18.542], [5.338, 7.302, 22.283], [0.499, 7.374, 17.269], [5.339, 3.803, 22.29], [7.927, 2.054, 21.182], [8.235, 5.567, 18.943], [2.955, 7.365, 17.003], [1.561, 3.805, 20.899], [3.303, 5.565, 18.976], [5.866, 4.167, 17.331], [9.338, 7.304, 20.693], [6.811, 0.304, 20.895], [0.17, 9.172, 19.016], [5.826, 6.959, 17.43], [6.987, 2.257, 17.139], [0.086, 3.805, 22.288], [6.899, 8.914, 17.412], [2.675, 5.557, 21.182], [1.231, 5.558, 22.706], [9.343, 0.309, 20.697], [0.819, 5.719, 15.2], [4.089, 7.302, 20.698], [6.484, 2.051, 22.709], [4.324, 0.29, 18.576], [8.088, 2.148, 19.075], [5.453, 9.116, 18.916], [9.444, 0.349, 18.547], [6.368, 1.574, 15.274], [2.891, 4.026, 16.852], [2.913, 9.185, 18.908], [7.078, 9.097, 15.401], [0.086, 7.304, 22.28], [2.072, 9.897, 15.709], [1.558, 7.305, 20.888], [4.041, 9.053, 22.655], [7.925, 9.054, 21.174], [7.42, 5.581, 17.0], [8.42, 5.826, 15.209], [6.809, 7.304, 20.887], [1.233, 9.052, 22.705], [9.576, 7.396, 18.662], [9.29, 9.056, 22.65], [4.039, 5.558, 22.66], [5.417, 1.929, 18.334], [9.966, 6.942, 12.881], [5.987, 10.382, 15.053], [8.302, 7.45, 17.157], [9.862, 6.666, 14.67], [0.078, 1.674, 14.06], [8.445, 3.693, 16.959], [3.349, 7.932, 14.243], [8.183, 8.997, 19.09], [2.42, 3.245, 14.129]]}, "structure_after_r2SCAN": {"cell_angstrom": [10.5, 10.5, 28.0], "elements": "O O Si O O O O Si Si O O Si O O O Si O O Si Si Si O O Si O O O Si O O Si Si O O O O O Si Si O O O Si Si O O Si O O Si O O O O O O O O O Si O Si Si O O O O Si Si O O Si Hf O O O Hf Hf O O O Hf O Hf O Hf Hf O O Hf Hf O O O O Hf O O O O Hf Hf O Hf Hf O O O O O O O O O Hf Hf Hf Hf O O O O O Hf O O Hf O O O O Hf O O O Hf Hf O O O Hf O O O O Ge O Ge O O Rb O Rb", "tags": "100010111010110001101101111100110011101101010001000101011110010100001000112212121111212222222122211212122112112211121222122111111112122211221221111111111", "positions_angstrom": [[9.795, 3.202, 9.902], [0.514, 7.755, 8.086], [7.578, 5.099, 6.125], [5.448, 2.96, 7.479], [0.053, 1.298, 11.347], [6.96, 9.418, 5.907], [7.798, 8.494, 11.92], [8.663, 3.572, 11.008], [2.528, 0.61, 9.408], [1.35, 4.02, 5.54], [10.354, 9.218, 10.95], [0.034, 3.964, 6.525], [1.321, 1.651, 9.16], [1.445, 9.639, 13.06], [3.249, 5.728, 5.77], [6.077, 6.374, 8.378], [7.47, 6.648, 5.551], [10.047, 6.358, 10.003], [10.347, 1.691, 9.786], [3.808, 7.034, 6.535], [5.899, 3.311, 10.672], [7.353, 3.672, 10.09], [5.039, 7.69, 5.706], [9.669, 1.482, 12.718], [1.249, 5.407, 11.697], [8.058, 0.13, 10.562], [5.914, 1.674, 10.639], [5.359, 5.967, 11.393], [6.71, 7.757, 7.811], [0.316, 5.029, 7.716], [6.562, 0.312, 9.928], [1.423, 9.355, 11.52], [4.504, 6.445, 7.909], [2.979, 3.756, 7.612], [8.505, 2.494, 12.226], [2.417, 0.034, 10.91], [9.033, 4.887, 11.816], [4.164, 3.02, 8.436], [10.196, 5.958, 11.589], [9.095, 10.46, 12.952], [4.05, 3.232, 5.288], [2.067, 6.062, 9.316], [5.555, 2.891, 5.872], [8.888, 9.619, 11.551], [9.461, 0.794, 8.719], [3.743, 1.508, 8.844], [9.966, 0.881, 7.189], [5.76, 9.539, 10.611], [0.534, 10.145, 6.876], [2.902, 4.169, 6.02], [2.411, 9.718, 8.616], [6.094, 6.25, 9.977], [6.595, 4.036, 5.36], [5.765, 4.436, 11.9], [0.008, 2.388, 6.912], [5.666, 9.838, 13.243], [5.603, 7.315, 12.284], [3.755, 5.874, 11.372], [2.129, 7.914, 11.199], [0.559, 6.25, 8.727], [9.084, 4.483, 5.959], [6.203, 8.836, 12.059], [1.488, 8.949, 7.53], [4.626, 3.772, 9.775], [8.576, 0.774, 6.379], [6.12, 1.372, 5.697], [6.996, 5.216, 7.66], [7.029, 0.372, 6.633], [2.321, 6.342, 10.883], [2.605, 8.134, 6.644], [6.599, 0.377, 8.258], [6.583, 7.89, 6.187], [0.422, 10.184, 14.722], [10.557, 10.387, 16.697], [6.736, 5.612, 22.536], [1.817, 0.364, 20.73], [4.297, 3.699, 18.211], [2.928, 9.11, 21.012], [0.599, 5.248, 18.266], [9.594, 3.862, 20.531], [7.932, 0.404, 17.212], [1.959, 5.748, 16.904], [5.148, 10.164, 16.424], [9.839, 3.678, 18.478], [4.293, 2.114, 22.5], [1.697, 9.126, 17.29], [0.341, 0.36, 22.117], [4.347, 0.364, 20.536], [9.542, 2.113, 22.491], [2.931, 2.113, 21.021], [8.178, 5.611, 21.008], [9.54, 5.616, 22.487], [6.737, 9.106, 22.536], [3.278, 2.007, 18.838], [1.484, 2.112, 22.544], [5.592, 0.358, 22.121], [4.344, 3.86, 20.537], [0.345, 2.051, 18.348], [10.198, 8.389, 14.904], [7.063, 3.859, 20.729], [4.472, 7.486, 18.386], [5.591, 7.358, 22.114], [0.733, 7.436, 17.117], [5.592, 3.86, 22.122], [8.179, 2.11, 21.014], [8.458, 5.615, 18.784], [3.186, 7.433, 16.848], [1.814, 3.862, 20.73], [3.518, 5.627, 18.796], [6.078, 4.216, 17.17], [9.591, 7.36, 20.525], [7.064, 0.36, 20.726], [0.411, 9.223, 18.878], [6.048, 7.012, 17.284], [7.217, 2.308, 16.966], [0.339, 3.861, 22.119], [7.141, 8.949, 17.251], [2.928, 5.613, 21.014], [1.483, 5.614, 22.538], [9.595, 0.365, 20.529], [0.996, 5.776, 15.082], [4.342, 7.359, 20.53], [6.736, 2.108, 22.54], [4.557, 0.356, 18.412], [8.319, 2.208, 18.904], [5.696, 9.184, 18.742], [9.659, 0.415, 18.405], [6.588, 1.608, 15.112], [3.107, 4.091, 16.677], [3.159, 9.242, 18.756], [7.278, 9.143, 15.242], [0.339, 7.361, 22.111], [2.217, 9.966, 15.558], [1.81, 7.362, 20.719], [4.294, 9.109, 22.486], [8.178, 9.11, 21.006], [7.619, 5.617, 16.857], [8.577, 5.842, 15.058], [7.062, 7.36, 20.719], [1.485, 9.108, 22.536], [9.808, 7.444, 18.5], [9.543, 9.112, 22.482], [4.292, 5.614, 22.492], [5.644, 1.983, 18.151], [10.048, 6.98, 12.794], [6.169, 10.423, 14.924], [8.531, 7.484, 16.999], [10.018, 6.704, 14.582], [0.049, 1.692, 14.022], [8.664, 3.746, 16.799], [3.473, 8.001, 14.137], [8.424, 9.051, 18.92], [2.308, 3.354, 14.003]]}, "run_times": ["melt and quench of 2 cells with the learned potential PET-MAD, 64 runs (153 atoms): 1,929 to 5,661 s each on 4 vCPUs (AMD EPYC, Intel Xeon).", "r²SCAN relaxation, 128 runs (153 atoms): 96 to 841 s each on 16 vCPUs (AMD EPYC, Intel Xeon).", "HSE06 single point, 4 runs (153 atoms): 446 to 728 s each on 16 vCPUs (AMD EPYC, Intel Xeon)."]}